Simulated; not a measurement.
{"formula": "AgAl3As2Se2", "space_group": "P-4m2", "property": "shifts of the vibrations at Γ with pressure", "method": {"name": "harmonic modes at Γ, from force constants by perturbation theory in r²SCAN, in cells with 2% less and more volume, with the shape and atoms relaxed", "program": "The DFT code, with our own scripts for the modes and their slopes", "known_error": "In our tests on 14 insulators without moments, half of 62 measured slopes, all under 10 cm⁻¹ per GPa, were met within 0.4, and nine in ten within 1.1."}, "notes": ["A Grüneisen parameter is −d ln ν/d ln V, and a slope is that times the frequency over the bulk modulus, both at zero pressure and 0 K.", "Under 50 cm⁻¹ neither a Grüneisen parameter nor a slope counts as a value, since a small error in the forces can change them much.", "In our tests, two codes' Grüneisen parameters differed by up to 0.15 for lines above 170 cm⁻¹, and mostly by up to 0.4 for those from 90 to 150, and none under 90 was compared. For a line near 90 cm⁻¹ that pressure softens fast, they were −5.9 and −4.4.", "Polar modes are taken at their transverse frequencies.", "The remaining notes are on the crystal's structure and ground state.", "r²SCAN puts Cu's and Ag's filled d levels too high, so such a compound's gap is typically 0.6 to 1.1 eV too narrow, and can close."], "values": {"highest_mode_slope_cm-1_per_GPa": 5.5, "highest_mode_gruneisen_parameter": 0.91, "least_gruneisen_parameter_of_modes_from_50_cm-1": -0.8, "modes": [{"frequency_cm-1": 38, "symmetry": "E", "allowed_in": "Raman and infrared", "gruneisen_parameter": null, "slope_cm-1_per_GPa": null, "kinetic_energy_and_motion": "Ag 53%, Se 24%"}, {"frequency_cm-1": 77, "symmetry": "E", "allowed_in": "Raman and infrared", "gruneisen_parameter": -0.3, "slope_cm-1_per_GPa": -0.3, "kinetic_energy_and_motion": "As 43%, Se 28%, Al 26%"}, {"frequency_cm-1": 102, "symmetry": "E", "allowed_in": "Raman and infrared", "gruneisen_parameter": -0.8, "slope_cm-1_per_GPa": -1.3, "kinetic_energy_and_motion": "As 55%, Al 27%, Se 18%"}, {"frequency_cm-1": 109, "symmetry": "B2", "allowed_in": "Raman and infrared", "gruneisen_parameter": 2.0, "slope_cm-1_per_GPa": 3.2, "kinetic_energy_and_motion": "Ag 64%, As 29%"}, {"frequency_cm-1": 125, "symmetry": "A1", "allowed_in": "Raman", "gruneisen_parameter": 1.7, "slope_cm-1_per_GPa": 3.2, "kinetic_energy_and_motion": "Se 63%, As 22%"}, {"frequency_cm-1": 137, "symmetry": "E", "allowed_in": "Raman and infrared", "gruneisen_parameter": 2.3, "slope_cm-1_per_GPa": 4.7, "kinetic_energy_and_motion": "Se 73%, Ag 22%"}, {"frequency_cm-1": 177, "symmetry": "B2", "allowed_in": "Raman and infrared", "gruneisen_parameter": 1.69, "slope_cm-1_per_GPa": 4.5, "kinetic_energy_and_motion": "Se 62%, As 19%"}, {"frequency_cm-1": 210, "symmetry": "A1", "allowed_in": "Raman", "gruneisen_parameter": 1.13, "slope_cm-1_per_GPa": 3.6, "kinetic_energy_and_motion": "As 70%, Se 29%"}, {"frequency_cm-1": 310, "symmetry": "E", "allowed_in": "Raman and infrared", "gruneisen_parameter": 1.75, "slope_cm-1_per_GPa": 8.2, "kinetic_energy_and_motion": "Al 75%, Se 25%; stretches Al–Se"}, {"frequency_cm-1": 335, "symmetry": "E", "allowed_in": "Raman and infrared", "gruneisen_parameter": 1.34, "slope_cm-1_per_GPa": 6.8, "kinetic_energy_and_motion": "Al 72%, As 28%; stretches Al–As"}, {"frequency_cm-1": 351, "symmetry": "E", "allowed_in": "Raman and infrared", "gruneisen_parameter": 1.11, "slope_cm-1_per_GPa": 5.9, "kinetic_energy_and_motion": "Al 73%, As 27%; stretches Al–As"}, {"frequency_cm-1": 376, "symmetry": "B2", "allowed_in": "Raman and infrared", "gruneisen_parameter": 0.98, "slope_cm-1_per_GPa": 5.5, "kinetic_energy_and_motion": "Al 78%, As 19%; stretches Al–As"}, {"frequency_cm-1": 400, "symmetry": "B2", "allowed_in": "Raman and infrared", "gruneisen_parameter": 0.9, "slope_cm-1_per_GPa": 5.5, "kinetic_energy_and_motion": "Al 94%; stretches Al–As"}, {"frequency_cm-1": 404, "symmetry": "A1", "allowed_in": "Raman", "gruneisen_parameter": 0.91, "slope_cm-1_per_GPa": 5.5, "kinetic_energy_and_motion": "Al 84%; stretches Al–As and Al–Se"}], "bulk_modulus_GPa": 66, "percent_change_of_axes_for_1_percent_of_volume": {"a": 0.34, "c": 0.33}}, "structure": {"cell": {"a": 3.989, "c": 11.963}, "sites": [["Ag", "1a", 0, 0, 0], ["Al", "1d", 0, 0, 0.5], ["Al", "2f", 0.5, 0.5, 0.2622], ["As", "2g", 0, 0.5, 0.3806], ["Se", "2g", 0, 0.5, 0.8536]], "relaxed_in": "r²SCAN", "starting_structure": "a calculated one, made by putting other elements into a structure from the Materials Project or the Crystallography Open Database and relaxing it with the learned potential PET-OMat"}, "ground_state": {"method": "r²SCAN", "program": "dft", "energy_above_hull_meV_per_atom": 18, "magnetic_order": "none"}, "notes_on_the_results": {"notes": ["A separate calculation of its harmonic spectrum, by frozen waves, found no imaginary mode at its own wavevectors."]}, "run_times": {"this_property": ["r²SCAN relaxation in a fixed cell, 5 runs (8 atoms, 196 k-points): from 14 s (1 step) to 31 s (4 steps) on 4 vCPUs (AMD EPYC), summing to 1.8 min.", "r²SCAN DFPT Γ-point phonons with their ground state, 3 runs (8 atoms, 100 k-points): 22 to 24 s each on 16 vCPUs (AMD EPYC), summing to 68 s.", "Together these used 25 vCPU-minutes."]}}